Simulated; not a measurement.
{"formula": "Nb2FePtSn2", "space_group": "I-42d", "property": "elastic stiffness", "method": {"name": "r²SCAN, from the stresses under strains of about 1% with the atoms relaxed, at 0 K", "program": "dft", "known_error": "In our tests of r²SCAN on semiconductors and insulators without moments, the bulk modulus was typically 6% from the measured one (167 crystals), and the shear modulus 4%, mostly too high (57)."}, "notes": ["The constants are the independent ones, in Voigt's notation, with x along a and y in the plane of a and b.", "The first three moduli are a polycrystal's, as Hill's means of Reuss's and Voigt's bounds, and they give the sound speeds and the Debye temperature. The hydrostatic bulk modulus is a single crystal's, in the limit of zero pressure. The minimum conductivity is Cahill's estimate of what vibrations alone would carry in the same solid fully disordered, at high temperature, and isn't the crystal's.", "An elastically stable crystal can still have unstable vibrations.", "The values leave out spin–orbit coupling.", "The remaining notes are on the crystal's structure and ground state.", "In an intermetallic compound, boride, carbide or silicide of a transition metal, the gap in r²SCAN can be too wide as well as too narrow."], "values": {"bulk_modulus_GPa": 171, "shear_modulus_GPa": 72.5, "young_modulus_GPa": 190, "poisson_ratio": 0.31, "elastically_stable": true, "elastic_constants_GPa": {"C11": 277, "C12": 123, "C13": 115, "C33": 279, "C44": 71.4, "C66": 60.9}, "density_g_per_cm3": 9.87, "hydrostatic_bulk_modulus_GPa": 171, "bulk_modulus_bounds_GPa": [171, 171], "shear_modulus_bounds_GPa": [72.1, 72.9], "universal_anisotropy_index": 0.05, "bulk_over_shear_modulus": 2.36, "young_moduli_along_x_y_z_GPa": [205, 205, 214], "linear_compressibilities_along_x_y_z_per_TPa": [1.92, 1.92, 2.0], "longitudinal_sound_speed_km_per_s": 5.21, "transverse_sound_speed_km_per_s": 2.71, "mean_sound_speed_km_per_s": 3.03, "debye_temperature_K": 339, "minimum_lattice_thermal_conductivity_W_per_m_K": 0.83}, "structure": {"cell": {"a": 6.118, "c": 12.12}, "sites": [["Nb", "8d", 0.2327, 0.25, 0.125], ["Fe", "4a", 0, 0, 0], ["Pt", "4b", 0, 0, 0.5], ["Sn", "8d", 0.7611, 0.25, 0.125]], "relaxed_in": "r²SCAN", "starting_structure": "a calculated one from the Open Quantum Materials Database"}, "ground_state": {"method": "r²SCAN", "program": "dft", "energy_above_hull_meV_per_atom": 0, "magnetic_order": "none"}, "run_times": {"this_property": ["r²SCAN relaxation in a fixed cell for the elastic constants, 5 runs (12 atoms, 245 k-points): from 10 s (1 step) to 40 s (4 steps) on 16 vCPUs (AMD EPYC), summing to 2.4 min."]}}